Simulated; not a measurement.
{"formula": "Sc2NiP", "space_group": "P2_1/m", "property": "magnetic moments under pressure", "method": {"name": "r²SCAN, from cells of slightly less and more volume with the shape and atoms relaxed, at 0 K", "program": "dft", "known_error": "In our tests of r²SCAN on three strongly magnetic metals, the net moment's fall with pressure was within 12% of the measured one in two of them, but three times too small in YFe₂, and in 29 crystals whose d ln m/d ln V was 1 or more, another meta-GGA found no magnetic order in half, and typically differed by a factor of two in the rest."}, "notes": ["The remaining notes are on the crystal's structure and ground state.", "The crystal lies 37 meV per atom above another structure of this formula, one from Alexandria in space group Amm2."], "caution": "The crystal's structure or ground state is in some doubt; see the notes after the results.", "values": {"log_moment_slope_with_log_volume": 2.29, "hydrostatic_bulk_modulus_GPa": 112}, "structure": {"cell": {"a": 5.199, "b": 3.724, "c": 7.453, "beta": 111.48}, "sites": [["Sc", "2e", 0.2215, 0.25, 0.4158], ["Sc", "2e", 0.2173, 0.25, 0.9422], ["Ni", "2e", 0.6298, 0.25, 0.7808], ["P", "2e", 0.6577, 0.25, 0.2907]], "relaxed_in": "r²SCAN", "starting_structure": "a calculated one from the Alexandria database"}, "ground_state": {"method": "r²SCAN", "program": "dft", "energy_above_hull_meV_per_atom": 37, "magnetic_order": "antiferromagnetic"}, "notes_on_the_results": {"notes": ["With 2% less and more volume (steps of 0.02 in ln V), and the shape and atoms relaxed, in the same magnetic order, the pressure changes by +2.33 and −2.15 GPa, which is a bulk modulus of 112 GPa. Each 1% of volume changes a by 0.32%, b by 0.28% and c by 0.41%, and the angles too.", "The integral of the spin density's size, which is 0.16 μB per atom, changes by −4.88% when squeezed and by +4.30% when stretched, so d ln m/d ln V is 2.29.", "The remaining notes are on the crystal's structure and ground state.", "Only some starts reach its moments, and DFT often gives such a metal moments that the real one lacks, so this one's may not be real."]}, "run_times": {"this_property": ["r²SCAN relaxation in a fixed cell, 9 runs (16 atoms, 336 k-points, spin-polarised): from 58 s (2 steps) to 1.7 min (4 steps) on 16 vCPUs (Intel Xeon), summing to 12 min."]}}